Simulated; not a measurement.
{"formula": "MgZn4Te5", "space_group": "P3m1", "property": "lattice thermal conductivity", "of": {"temperature_K": 600}, "method": {"name": "the phonons' Boltzmann equation with three-phonon, four-phonon and isotope scattering, and wave-like tunnelling between branches, on forces from r²SCAN+rVV10", "program": "The DFT code, phono3py 4.13 and FourPhonon 1.3, with our own scripts for the force constants", "known_error": "In our tests near 300 K, some in PBEsol, crystals that were too anharmonic for this method or had imaginary modes came out at 0.3 to 4 times the measured value."}, "notes": ["Mg and Zn are ordered here on sites with like surroundings, over which a real sample may mix them at random. The conductivity is the ordered model's. Scattering by disorder is left out, so the disordered alloy's may be several times lower, above all where it mixes unlike masses.", "This cell is nearly made up of copies of a smaller one, whose branches it folds together, so tunnelling's share isn't settled. In our test, on structures that a learned potential relaxed and with its forces, practically pure MgO, Si and AlN in cells of 16 to 64 atoms got 11 to 25% less conductivity than in their own cells, and up to 22% of it counted as tunnelling, against under 1%.", "An element's sites are numbered in the order in which the structure lists them.", "Wavevectors q are in the reciprocal axes of the conventional cell.", "The values leave out spin–orbit coupling.", "The remaining notes are on the crystal's structure and ground state.", "The gap in r²SCAN+rVV10 is typically 20 to 30% too narrow, by our tests.", "With spin–orbit coupling a gap in r²SCAN+rVV10 is usually too narrow, so it needn't be nearer the real one than the gap without."], "caution": "Some of these results are doubtful; see the notes after them.", "values": {"conductivity_W_per_m_K": null}, "structure": {"cell": {"a": 4.33, "c": 35.871}, "sites": [["Mg", "1a", 0, 0, 0], ["Mg", "1a", 0, 0, 0.206], ["Zn", "1a", 0, 0, 0.4065], ["Zn", "1a", 0, 0, 0.6025], ["Zn", "1a", 0, 0, 0.7985], ["Zn", "1b", "1/3", "2/3", 0.1025], ["Zn", "1b", "1/3", "2/3", 0.3086], ["Zn", "1b", "1/3", "2/3", 0.5045], ["Zn", "1b", "1/3", "2/3", 0.7005], ["Zn", "1b", "1/3", "2/3", 0.8964], ["Te", "1a", 0, 0, 0.0778], ["Te", "1a", 0, 0, 0.2838], ["Te", "1a", 0, 0, 0.4801], ["Te", "1a", 0, 0, 0.6761], ["Te", "1a", 0, 0, 0.8721], ["Te", "1b", "1/3", "2/3", 0.1759], ["Te", "1b", "1/3", "2/3", 0.3821], ["Te", "1b", "1/3", "2/3", 0.5781], ["Te", "1b", "1/3", "2/3", 0.7741], ["Te", "1b", "1/3", "2/3", 0.9699]], "relaxed_in": "r²SCAN+rVV10", "starting_structure": "a calculated one from the Alexandria database"}, "ground_state": {"method": "r²SCAN+rVV10", "program": "dft", "energy_above_hull_meV_per_atom": 17, "magnetic_order": "none"}, "notes_on_the_results": {"notes": ["The conductivity isn't settled, since in displacements as large as thermal motion's at 600 K the cubic forces are 31.4% of the harmonic ones, and we trust force constants of the lattice at rest only up to 30%. Its phonons' widths are on average 3.1% of their frequencies. The fitted force constants give no imaginary phonon.", "The solution itself came to 4.53 W/(m K), as a mean over directions. That and the figures below may be far off, and count as no values. In our tests, crystals that were too anharmonic mostly came out at 0.4 to 0.9 times their measured conductivities, but CuI at 4 times. The force constants were fitted to the forces in 70 randomly displaced supercells, with Born charges found by perturbation theory with r²SCAN.", "By direction, the solution came to 5.06 W/(m K) in the plane of a and b, and 3.46 along c.", "The heat capacity is 1.41 MJ/(m³ K). In displacements as large as classical thermal motion's, the cubic forces are 31% of the harmonic ones. The strongest bonds set that figure, which says little of a loosely held atom. Over all the modes, most of which carry little heat, the phonons' widths are on average 3.1% of their frequencies, and would be 1.1% without four-phonon scattering. Four-phonon collisions make 34% of the scattering of those that carry the heat.", "Half of the heat is carried by phonons below 33 cm⁻¹, and nine tenths below 75, in a spectrum that reaches 304 and whose widest gap runs from 205 to 261. Half is carried by free paths of over 120 nm, in modes that hold 0.92% of the heat capacity. Half is carried by phonons that are faster than 1.8 km/s, and half by those that live longer than 59 ps. These medians follow whichever modes still carry the heat, so more scattering can raise them.", "By frequency, 18% of the heat is carried below 20 cm⁻¹, and from there, in steps of 10 cm⁻¹, the shares are 18, 29, 8, 9, 6, 3, 3 and 2%, with 3% above 100. By branch, counted from the lowest at each wavevector, the first 6 carry 13, 11, 6, 8, 5 and 3%, and the other 54 together 53%.", "These are the 8 modes with the largest shares of the heat on this mesh of 363 wavevectors, each with its number of equivalent wavevectors, its frequency, speed and lifetime, and their joint share: branch 8 at q = (1/11, 0, 0), ×6, 31 cm⁻¹, 3.6 km/s, 70 ps, 6.0%; branch 8 at q = (0, 1/11, 1/3), ×6, 33 cm⁻¹, 3.2 km/s, 67 ps, 3.8%; branch 8 at q = (1/11, 0, 1/3), ×6, 33 cm⁻¹, 3.2 km/s, 59 ps, 3.3%; branch 1 at q = (1/11, 0, 0), ×6, 15 cm⁻¹, 1.8 km/s, 140 ps, 2.9%; branch 1 at q = (0, 1/11, 1/3), ×6, 17 cm⁻¹, 2.0 km/s, 130 ps, 2.8%; branch 1 at q = (1/11, 0, 1/3), ×6, 16 cm⁻¹, 2.0 km/s, 120 ps, 2.5%; branch 10 at q = (0, 0, 1/3), ×2, 27 cm⁻¹, 4.2 km/s, 130 ps, 2.3%; branch 2 at q = (1/11, 0, 0), ×6, 16 cm⁻¹, 1.8 km/s, 84 ps, 1.7%. The modes nearest Γ also stand for the longer waves that the mesh misses, so their shares, and those of the lowest frequencies, depend on the mesh. The four-phonon rates are sampled at random, so the lifetime and share of a mode that is scattered mostly that way can be far off.", "It would be 63% higher without four-phonon scattering, 1% higher with one isotope of each element, and 1% lower by relaxation times, which treat every collision as resisting the flow. Tunnelling between modes gives 4% of it, or 0.19 W/(m K), which is left out of the shares of the heat above. Our own correction for the longest sound waves, which phono3py's mesh samples poorly, gives 11% of the conductivity. In grains of 100 nm, whose walls scatter every phonon, it is 2.54 W/(m K), or 56% as much. Of the heat in those grains, tunnelling aside, half is carried below 46 cm⁻¹ and nine tenths below 89, and the lowest three branches carry 22%. With the bulk crystal's tunnelling, the conductivity within such a grain is 2.91 W/(m K) along a, 2.91 along b and 1.80 along c. Tunnelling isn't calculated again for the mean values without four-phonon scattering, with one isotope of each element and in grains, but is held at 0.19 W/(m K).", "By the fitted force constants, the lowest optical mode at Γ is 16 cm⁻¹, moving the atoms mostly perpendicular to c, with 68% of its kinetic energy on Te (14% on Te5 and 13% on Te7) and 30% on Zn; and the lowest mode of the waves that double the cell, at A, is 7 cm⁻¹, moving the atoms mostly perpendicular to c, with 67% of its kinetic energy on Te (12% on Te8 and 11% on Te4) and 33% on Zn. Under 40 cm⁻¹ the fit can be off by tens of cm⁻¹, and can hide a weak instability.", "In its harmonic spectrum, by frozen waves, a mode at Γ or on the zone's boundary is too soft, beside the calculation's noise, to be sure of its frequency or that it's real.", "The remaining notes are on the crystal's structure and ground state.", "The ground state's band edges weren't searched for again with spin–orbit coupling, so its gap with that may be too wide."]}, "run_times": {"this_property": ["Drawing of randomly displaced supercells: 2 s on 4 vCPUs (Intel Xeon).", "r²SCAN+rVV10 single point, 74 runs: from 22 s (60 atoms, 8 k-points) to 2.2 min (100 atoms, 12 k-points) on 16 vCPUs, summing to 62 min.", "r²SCAN DFPT permittivity and Born charges with their ground state (20 atoms, 49 k-points, 242-point k-mesh for the density and further k-points of its own for the field's response): 4.6 min on 16 vCPUs (AMD EPYC).", "phono3py and FourPhonon, phonon Boltzmann transport with three-phonon scattering and randomly sampled four-phonon processes, after a fit of force constants to given forces (20 atoms, 363 three-phonon q-points): 7.2 min on 16 vCPUs (AMD EPYC).", "Together these used 20 vCPU-hours."]}}